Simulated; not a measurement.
{"formula": "C38H30Cl2O2P2Ru", "space_group": "P-1", "property": "electric field gradients and quadrupole couplings", "method": {"name": "r²SCAN+rVV10", "program": "dft", "known_error": "In our tests on 74 crystals, 83 quadrupole couplings of various elements lay typically 10% from the measured ones, and within 25% four times in five, though small ones can be far off."}, "notes": ["The gradients are for atoms at rest. Vzz is the tensor's principal value of largest size. A coupling is the size of eQVzz/h, for the isotope's tabulated quadrupole moment Q (Stone, IAEA, INDC(NDS)-0833, 2021). A site's number counts its element's sites in the structure's order.", "Our tests had no ²H. Where water or a CH₃, NH₃ or NH₄ group turns, a measured coupling is an average, and can be far smaller.", "The remaining notes are on the crystal's structure and ground state.", "In a crystal of molecules, the gap in r²SCAN+rVV10 was typically 35 to 45% narrower than by G₀W₀ in our tests."], "caution": "Some of these results are doubtful; see the notes after them.", "values": {"sites": {"Ru": {"Vzz_1e21_V_per_m2": 14.4, "asymmetry": 0.56, "isotope": "101Ru", "quadrupole_coupling_size_MHz": 161, "highest_NQR_line_MHz": 45.7}, "H1": {"Vzz_1e21_V_per_m2": 2.89, "asymmetry": 0.06, "isotope": "2H", "quadrupole_coupling_size_MHz": 0.2, "highest_NQR_line_MHz": 0.153}, "H2": {"Vzz_1e21_V_per_m2": 2.85, "asymmetry": 0.07, "isotope": "2H", "quadrupole_coupling_size_MHz": 0.197, "highest_NQR_line_MHz": 0.151}, "H3": {"Vzz_1e21_V_per_m2": 2.93, "asymmetry": 0.08, "isotope": "2H", "quadrupole_coupling_size_MHz": 0.202, "highest_NQR_line_MHz": 0.156}, "H4": {"Vzz_1e21_V_per_m2": 2.88, "asymmetry": 0.07, "isotope": "2H", "quadrupole_coupling_size_MHz": 0.199, "highest_NQR_line_MHz": 0.153}, "H5": {"Vzz_1e21_V_per_m2": 2.86, "asymmetry": 0.06, "isotope": "2H", "quadrupole_coupling_size_MHz": 0.198, "highest_NQR_line_MHz": 0.151}, "H6": {"Vzz_1e21_V_per_m2": 2.87, "asymmetry": 0.05, "isotope": "2H", "quadrupole_coupling_size_MHz": 0.198, "highest_NQR_line_MHz": 0.151}, "H7": {"Vzz_1e21_V_per_m2": 2.84, "asymmetry": 0.04, "isotope": "2H", "quadrupole_coupling_size_MHz": 0.196, "highest_NQR_line_MHz": 0.149}, "H8": {"Vzz_1e21_V_per_m2": 2.86, "asymmetry": 0.07, "isotope": "2H", "quadrupole_coupling_size_MHz": 0.198, "highest_NQR_line_MHz": 0.152}, "H9": {"Vzz_1e21_V_per_m2": 2.85, "asymmetry": 0.08, "isotope": "2H", "quadrupole_coupling_size_MHz": 0.197, "highest_NQR_line_MHz": 0.151}, "H10": {"Vzz_1e21_V_per_m2": 2.82, "asymmetry": 0.06, "isotope": "2H", "quadrupole_coupling_size_MHz": 0.195, "highest_NQR_line_MHz": 0.149}, "H11": {"Vzz_1e21_V_per_m2": 2.92, "asymmetry": 0.05, "isotope": "2H", "quadrupole_coupling_size_MHz": 0.202, "highest_NQR_line_MHz": 0.154}, "H12": {"Vzz_1e21_V_per_m2": 2.88, "asymmetry": 0.07, "isotope": "2H", "quadrupole_coupling_size_MHz": 0.199, "highest_NQR_line_MHz": 0.153}, "H13": {"Vzz_1e21_V_per_m2": 2.97, "asymmetry": 0.06, "isotope": "2H", "quadrupole_coupling_size_MHz": 0.205, "highest_NQR_line_MHz": 0.157}, "H14": {"Vzz_1e21_V_per_m2": 2.86, "asymmetry": 0.06, "isotope": "2H", "quadrupole_coupling_size_MHz": 0.198, "highest_NQR_line_MHz": 0.151}, "H15": {"Vzz_1e21_V_per_m2": 2.85, "asymmetry": 0.06, "isotope": "2H", "quadrupole_coupling_size_MHz": 0.197, "highest_NQR_line_MHz": 0.151}, "C1": {"Vzz_1e21_V_per_m2": 2.92, "asymmetry": 0.17}, "C2": {"Vzz_1e21_V_per_m2": 3.09, "asymmetry": 0.11}, "C3": {"Vzz_1e21_V_per_m2": 1.97, "asymmetry": 0.83}, "C4": {"Vzz_1e21_V_per_m2": 2.98, "asymmetry": 0.14}, "C5": {"Vzz_1e21_V_per_m2": -7.1, "asymmetry": 0.0}, "C6": {"Vzz_1e21_V_per_m2": 2.94, "asymmetry": 0.15}, "C7": {"Vzz_1e21_V_per_m2": 1.91, "asymmetry": 0.97}, "C8": {"Vzz_1e21_V_per_m2": 1.88, "asymmetry": 0.97}, "C9": {"Vzz_1e21_V_per_m2": 3.06, "asymmetry": 0.07}, "C10": {"Vzz_1e21_V_per_m2": 3.34, "asymmetry": 0.04}, "C11": {"Vzz_1e21_V_per_m2": 3.09, "asymmetry": 0.06}, "C12": {"Vzz_1e21_V_per_m2": 2.89, "asymmetry": 0.15}, "C13": {"Vzz_1e21_V_per_m2": 2.96, "asymmetry": 0.15}, "C14": {"Vzz_1e21_V_per_m2": 3.25, "asymmetry": 0.13}, "C15": {"Vzz_1e21_V_per_m2": 3.22, "asymmetry": 0.14}, "C16": {"Vzz_1e21_V_per_m2": 3.19, "asymmetry": 0.07}, "C17": {"Vzz_1e21_V_per_m2": 2.89, "asymmetry": 0.17}, "C18": {"Vzz_1e21_V_per_m2": 3.45, "asymmetry": 0.02}, "C19": {"Vzz_1e21_V_per_m2": 2.85, "asymmetry": 0.2}, "P": {"Vzz_1e21_V_per_m2": -6.33, "asymmetry": 0.06}, "O": {"Vzz_1e21_V_per_m2": -2.19, "asymmetry": 0.42, "isotope": "17O", "quadrupole_coupling_size_MHz": 1.35, "highest_NQR_line_MHz": 0.393}, "Cl": {"Vzz_1e21_V_per_m2": 21.5, "asymmetry": 0.12, "Vzz_axis": "towards a neighbouring Ru", "isotope": "35Cl", "quadrupole_coupling_size_MHz": 42.6, "highest_NQR_line_MHz": 21.3}}}, "structure": {"cell": {"a": 8.769, "b": 10.354, "c": 10.63, "alpha": 107.51, "beta": 111.6, "gamma": 101.98}, "sites": [["Ru", "1a", 0, 0, 0], ["H", "2i", 0.0044, 0.6328, 0.1581], ["H", "2i", 0.004, 0.3805, 0.4605], ["H", "2i", 0.049, 0.0749, 0.722], ["H", "2i", 0.1221, 0.4635, 0.2479], ["H", "2i", 0.202, 0.1762, 0.6025], ["H", "2i", 0.2574, 0.5347, 0.7066], ["H", "2i", 0.3122, 0.442, 1.0052], ["H", "2i", 0.332, 0.782, 0.7426], ["H", "2i", 0.3383, 0.2031, 0.3121], ["H", "2i", 0.3969, 0.8637, 1.0014], ["H", "2i", 0.4222, 0.0826, 0.5533], ["H", "2i", 0.4096, 0.65, 0.4377], ["H", "2i", 0.4829, 0.8847, 0.6226], ["H", "2i", 0.5131, 0.6936, 0.0872], ["H", "2i", 0.4484, 0.4788, 0.2415], ["C", "2i", 0.0171, 0.5705, 0.8245], ["C", "2i", 0.0835, 0.4752, 0.8752], ["C", "2i", 0.1293, 0.7103, 0.867], ["C", "2i", 0.1445, 0.0326, 0.7013], ["C", "2i", 0.1327, 0.9325, 0.1389], ["C", "2i", 0.1329, 0.3751, 0.4817], ["C", "2i", 0.1545, 0.2796, 0.3698], ["C", "2i", 0.179, 0.9212, 0.7419], ["C", "2i", 0.2304, 0.09, 0.6331], ["C", "2i", 0.262, 0.5184, 0.9684], ["C", "2i", 0.2753, 0.4614, 0.6206], ["C", "2i", 0.3081, 0.7546, 0.9642], ["C", "2i", 0.3019, 0.868, 0.7127], ["C", "2i", 0.32, 0.2717, 0.4003], ["C", "2i", 0.3531, 0.0369, 0.6049], ["C", "2i", 0.3739, 0.6583, 0.0136], ["C", "2i", 0.3876, 0.9261, 0.6444], ["C", "2i", 0.4403, 0.4519, 0.6506], ["C", "2i", 0.4619, 0.3567, 0.5406], ["P", "2i", 0.0392, 0.8374, 0.8087], ["O", "2i", 0.2036, 0.8873, 0.2192], ["Cl", "2i", 0.2594, 0.192, 0.0557]], "relaxed_in": "r²SCAN+rVV10", "starting_structure": "a measured one from the Crystallography Open Database"}, "ground_state": {"method": "r²SCAN+rVV10", "program": "dft", "energy_above_hull_meV_per_atom": 185, "magnetic_order": "none"}, "notes_on_the_results": {"notes": ["By Löwdin's projections, Cl's p orbital along the axis of Vzz holds 1.61 electrons, and the two across it 1.96 each on average. These counts move charge from anions to cations, so they compare only between sites with like neighbours, and to about 0.03 electron. In our tests such counts followed large changes of a gradient, but not always those of about 10%.", "Where the asymmetry is near 1, Vzz's sign and axis say little.", "The remaining notes are on the crystal's structure and ground state.", "Its volume ends 5% smaller than in the measured structure from which it began. The calculation leaves out thermal and zero-point expansion."]}, "run_times": {"this_property": ["r²SCAN+rVV10 single point with electric field gradients (75 atoms, 60 k-points): 34 s on 16 vCPUs (AMD EPYC).", "r²SCAN+rVV10 single point (75 atoms, 60 k-points): 40 s on 16 vCPUs (AMD EPYC).", "Together these used 20 vCPU-minutes."]}}